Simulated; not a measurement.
{"formula": "VCo3Zn2", "space_group": "Cmmm", "property": "altermagnetism and spin splitting", "method": {"name": "r²SCAN", "program": "dft", "known_error": "Its classing of a given order agreed with a second analysis for all 137 antiferromagnets in our tests, so it is as sure as the calculated order and structure."}, "notes": ["The remaining notes are on the crystal's structure and ground state.", "r²SCAN puts the magnetic metals Cr, Fe and Co too low in energy beside many of their compounds, so one that has been made can seem unstable, most of all where that element is among its competing phases.", "r²SCAN can give a metal moments that are too large, or that the real one lacks, and can choose the wrong order."], "values": {"is_altermagnet": false, "largest_spin_moment_within_a_sphere_μB": 1.22}, "structure": {"cell": {"a": 4.086, "b": 12.275, "c": 5.594}, "sites": [["V", "4i", 0, 0.1607, 0], ["Co", "4k", 0, 0, 0.2478], ["Co", "8n", 0, 0.3284, 0.2381], ["Zn", "2b", 0.5, 0, 0], ["Zn", "2c", 0.5, 0, 0.5], ["Zn", "4j", 0, 0.1668, 0.5]], "relaxed_in": "r²SCAN", "starting_structure": "a calculated one from the Alexandria database"}, "ground_state": {"method": "r²SCAN", "program": "dft", "energy_above_hull_meV_per_atom": 34, "magnetic_order": "antiferromagnetic"}, "notes_on_the_results": {"notes": ["In the calculated order, spins are opposed in all of the Co2–Co2 pairs at 2.66 Å and in all of the Co1–Co1 pairs at 2.77 Å. An element's sites are numbered as they come in the structure. The real crystal's pattern can be another.", "It isn't an altermagnet, since an inversion takes one spin's atoms to the other's, which makes the two spins' bands the same at every k-point. None of the orders that were searched is one."]}}